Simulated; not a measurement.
{"formula": "Ca2YNi4Ga2", "space_group": "C2/m", "property": "relaxed structure and formation energy", "method": {"name": "r²SCAN", "program": "dft", "known_error": "On alloys and other crystals with few anions or none in our tests, it missed measured formation enthalpies by 0.05 eV per atom and volumes by 1.5% on average. Its competing phases and elements may have used any of our builds. Put on one zero, their energies agreed within 0.13 meV per atom in nine of ten, but about one magnetic run in fifty ended in another state."}, "notes": ["A learned potential took the relaxation's first steps, and DFT finished it. No distortion of lower symmetry was looked for, except any that an order of spins or orbitals brings, so the crystal may be unstable against one.", "The hull is built from a list of measured and predicted phases of these elements, in the same method. Most of those were relaxed by a learned potential and then loosely by DFT, which in a few left the potential's cell as it was.", "In our tests the cohesive energies of 22 transition metals missed by 0.4 eV per atom on average, and a compound carries its elements' errors in proportion.", "The states at the Fermi level are averaged over about 0.1 eV.", "A label such as Ni1 counts that element's sites, in the structure's order.", "Our list of phases has no other structure of this formula, so none was compared."], "values": {"formation_energy_eV_per_atom": -0.401, "energy_above_hull_meV_per_atom": 48, "cohesive_energy_eV_per_atom": 4.02, "band_gap_eV": 0.0, "states_at_fermi_level_per_eV_per_atom": 0.62, "unenhanced_sommerfeld_coefficient_mJ_per_K2_per_mol_of_atoms": 1.47, "density_g_per_cm3": 5.57, "volume_Å3_per_atom": 17.99, "magnetic_order": "none", "dimensions_of_bonding": 3, "is_polar": false, "nearest_neighbours_Å": {"Ni–Ga": 2.4, "Y–Ni": 2.8, "Ca–Ni": 2.87}, "neighbours": {"Ca": "6 Ni at 2.87 to 3.04 Å, 4 Ga (1 at 3.05, 1 at 3.19 and 2 at 3.28 Å) and 3 Ca (1 at 3.38 and 2 at 3.47 Å)", "Y": "8 Ni (2 at 2.80, 4 at 3.09 and 2 at 3.16 Å) and 6 Ga (2 at 3.33 and 4 at 3.41 Å)", "Ni1": "2 Ga at 2.43 Å, 2 Ni at 2.55 and 2.64 Å, 5 Ca (2 at 2.90, 1 at 2.91 and 2 at 3.04 Å) and 1 Y at 3.16 Å", "Ni2": "3 Ga (2 at 2.40 and 1 at 2.41 Å), 3 Ni (2 at 2.50 and 1 at 2.55 Å), 3 Y (1 at 2.80 and 2 at 3.09 Å) and 1 Ca at 2.87 Å", "Ga": "5 Ni (2 at 2.40, 1 at 2.41 and 2 at 2.43 Å), 4 Ca (1 at 3.05, 1 at 3.19 and 2 at 3.28 Å) and 3 Y (1 at 3.33 and 2 at 3.41 Å) [icosahedron]"}, "shortest_distances_of_other_pairs_Å": {"Ca–Y": 3.75}, "lowest_mixture_of_other_formulas": [{"formula": "YNi4Ga", "space_group": "Cmmm", "share_of_atoms": 0.534, "formation_energy_eV_per_atom": -0.466, "structure_is_by_analogy": true}, {"formula": "Ca28Ga11", "space_group": "Imm2", "share_of_atoms": 0.263, "formation_energy_eV_per_atom": -0.362, "structure_is_from": "the Materials Project"}, {"formula": "Ca3Ni4Ga4", "space_group": "I-43m", "share_of_atoms": 0.121, "formation_energy_eV_per_atom": -0.508, "structure_is_from": "the Materials Project"}, {"formula": "Y3Ni6Ga2", "space_group": "Im-3m", "share_of_atoms": 0.081, "formation_energy_eV_per_atom": -0.524, "structure_is_from": "the Materials Project"}], "energy_above_that_mixture_meV_per_atom": 48}, "structure": {"cell": {"a": 9.862, "b": 4.099, "c": 8.155, "beta": 100.8}, "sites": [["Ca", "4i", 0.3746, 0, 0.6159], ["Y", "2a", 0, 0, 0], ["Ni", "4i", 0.0853, 0, 0.6454], ["Ni", "4i", 0.2631, 0, 0.9165], ["Ga", "4i", 0.3216, 0, 0.2174]], "relaxed_in": "r²SCAN", "before_relaxation": {"source": "a calculated one from the Open Quantum Materials Database", "space_group": "C2/m", "cell": {"a": 9.938, "b": 4.131, "c": 8.221, "beta": 100.79}, "sites": [["Ca", "4i", 0.3748, 0, 0.6168], ["Y", "2a", 0, 0, 0], ["Ni", "4i", 0.0847, 0, 0.6434], ["Ni", "4i", 0.2661, 0, 0.917], ["Ga", "4i", 0.32, 0, 0.2196]]}}, "notes_on_the_results": {"notes": ["The formation energy is relative to fcc Ca, hcp Y (ferromagnetic in r²SCAN, unlike the real metal; the moments lower that metal by about 40 meV per Y atom), ferromagnetic fcc Ni and α-Ga.", "No lower state came from starting with parallel or opposed spins."]}, "run_times": {"relaxation_and_ground_state": ["The learned potential PET-OMat, first guess at the structure, which DFT may not use (9 atoms): 9 s on 4 vCPUs (AMD EPYC).", "r²SCAN single point, 9 runs (9 atoms): from 14 s (200 k-points, light settings) to 37 s (200 k-points, spin-polarised, light settings) on 4 vCPUs (AMD EPYC), summing to 3.9 min.", "r²SCAN single point, 3 runs: from 12 s (9 atoms, 576 k-points) to 22 s (18 atoms, 120 k-points, spin-polarised, light settings) on 16 vCPUs (AMD EPYC), summing to 55 s.", "r²SCAN relaxation (9 atoms, 240 k-points, 6 steps): 13 s on 16 vCPUs (AMD EPYC).", "r²SCAN single point with band energies (9 atoms, 300 k-points, bands at 368 k-points): 22 s on 16 vCPUs (AMD EPYC).", "Together these used 40 vCPU-minutes."]}}